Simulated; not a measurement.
{"formula": "La5Nb2O12", "space_group": "C2/m", "property": "vacancy", "of": {"defect": "O vacancy", "charge": 0}, "method": {"name": "r²SCAN supercell, relaxed in a fixed cell", "program": "dft", "known_error": "In 25 pure metals the vacancy's energy was 0.3 eV from the measured one on average and up to 1.1 eV off, and O's in twelve oxides 0.8 eV and up to 1.9; no alloy or metallic compound was checked, and of magnetic compounds only two oxides, whose O vacancies were 0.3 and 0.9 eV too high."}, "notes": ["Only the neutral defect was calculated, though in a crystal with a gap a charged one may cost less.", "An element's sites are numbered in the order in which the structure lists them.", "The remaining notes are on the crystal's structure and ground state.", "r²SCAN can choose the wrong magnetic order, or give one to a crystal that really has none."], "caution": "The crystal's structure or ground state is in some doubt; see the notes after the results.", "values": {"formation_energy_with_its_atom_put_in_its_element_eV": null, "element_as": null, "change_of_net_moment_muB": null}, "structure": {"cell": {"a": 12.962, "b": 6.118, "c": 7.857, "beta": 107.49}, "sites": [["La", "2a", 0, 0, 0], ["La", "4i", 0.3078, 0, 0.1408], ["La", "4i", 0.3085, 0, 0.6691], ["Nb", "4h", 0, 0.2334, 0.5], ["O", "4i", 0.0016, 0, 0.6853], ["O", "4i", 0.4989, 0, 0.6723], ["O", "8j", 0.1561, 0.2496, 0.0789], ["O", "8j", 0.1577, 0.261, 0.5776]], "relaxed_in": "r²SCAN", "starting_structure": "a calculated one from the Alexandria database"}, "ground_state": {"method": "r²SCAN", "program": "dft", "energy_above_hull_meV_per_atom": 13, "magnetic_order": "antiferromagnetic"}, "notes_on_the_results": {"notes": ["Its energy isn't settled. The crystal itself has a lower form, into which the defect lets it relax. With the atom put back, the supercell of 76 atoms relaxes to 5 meV per atom under the crystal, or 0.36 eV in all. There O has moved furthest, by 0.13 Å, and to within 0.1 Å the space group is P-1. In a supercell of 76 atoms that repeats every 10.0 Å, the calculation gave 6.13 eV for the vacancy on O3, against O₂ molecules. The vacancy is set against the supercell relaxed without it, which lies 0.36 eV under the undistorted crystal. A lone vacancy's energy in this crystal may be very different, so nothing here counts as a value. A learned potential (PET-OMat) finds the crystal itself ready to distort, as DFT does, so DFT started from the undistorted crystal. Other minima weren't looked for, and one may be lower.", "The remaining notes are on the crystal's structure and ground state.", "Where a spin is spread over several atoms, as here, the gap in r²SCAN was typically about half of HSE06's in our tests."]}, "run_times": {"this_property": ["The learned potential PET-OMat, relaxations of a supercell with a vacancy (75 atoms, 6 defect positions): 80 s on 16 vCPUs (AMD EPYC).", "r²SCAN relaxation in a fixed cell, 8 runs (8 k-points, spin-polarised): from 2.3 min (75 atoms, 8 steps) to 7.5 min (75 atoms, 16 steps) on 16 vCPUs (AMD EPYC), summing to 39 min.", "r²SCAN single point, 4 runs: from 18 s (38 atoms, 16 k-points, spin-polarised) to 3.1 min (75 atoms, 18 k-points, spin-polarised) on 16 vCPUs (AMD EPYC), summing to 5.1 min.", "Together these used 12 vCPU-hours.", "Its runs, timed or not, include those on the perfect crystal, but not any shared ones behind its element's energy."]}}